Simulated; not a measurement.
{"formula": "MgHg2Se2S", "space_group": "Cmc2_1", "property": "Seebeck coefficient against doping and temperature", "of": {"carriers": "holes"}, "method": {"name": "Boltzmann equation at a constant relaxation time, on r²SCAN's bands with spin–orbit coupling and without rVV10", "program": "The DFT code and BoltzTraP2 26.3.1", "known_error": "In our tests on 18 doped crystals with gaps under 1 eV in r²SCAN, it missed 76 measured coefficients by 24 μV/K in the median, and nine in ten by under 100."}, "notes": ["BoltzTraP2 interpolated the bands from 122 k-points that symmetry leaves distinct, and misses further points near the edges by about 1 meV.", "Each mass is that of one parabolic band with as many holes and the same conductivity or Seebeck coefficient. Those are of the holes alone, and count the undoped crystal's own among them.", "The values without an axis are for grains of all orientations side by side.", "While one sign of carrier conducts, the coefficient depends on how the relaxation time changes with energy, and not on its length. The second set of values has scattering in proportion to the density of states, which in doped crystals missed measurements by more, nearly always falling short, and sometimes had the wrong sign.", "Doping only moves the Fermi level in the static crystal's bands, which is crude at 10²¹ per cm³. Phonon drag and polarons are left out, and whether the crystal can be so doped or so heated isn't calculated.", "The remaining notes are on the crystal's structure and ground state.", "Without spin–orbit coupling, a narrow gap in r²SCAN+rVV10 of a compound of Sb, Te, Hg or Tl can be too wide as well as too narrow."], "caution": "Some of these results are doubtful; see the notes after them.", "values": {"net_doping_per_cm3": [1e+18, 1e+19, 1e+20, 1e+21], "seebeck_coefficient_microvolt_per_K": {"300 K": [494, 304, 152, 55], "600 K": [627, 432, 247, 107], "900 K": [201, 496, 312, 148]}, "seebeck_coefficient_with_scattering_by_density_of_states_microvolt_per_K": {"300 K": [387, 200, 78, 7], "600 K": [468, 327, 154, 34], "900 K": [-482, 150, 210, 68]}, "seebeck_coefficient_by_axis_microvolt_per_K": {"a": {"300 K": [461, 272, 130, 41], "600 K": [597, 402, 221, 85], "900 K": [186, 466, 284, 124]}, "b": {"300 K": [528, 335, 168, 54], "600 K": [642, 446, 256, 103], "900 K": [222, 499, 313, 140]}, "c": {"300 K": [535, 341, 168, 69], "600 K": [656, 461, 272, 132], "900 K": [195, 528, 344, 177]}}, "conductivity_over_relaxation_time_1e18_per_ohm_m_s": {"300 K": [0.029, 0.28, 2.4, 19], "600 K": [0.023, 0.23, 2.2, 18], "900 K": [0.034, 0.2, 1.9, 16]}, "conductivity_over_relaxation_time_by_axis_1e18_per_ohm_m_s": {"a": {"300 K": [0.046, 0.42, 3.0, 18], "600 K": [0.028, 0.28, 2.5, 16], "900 K": [0.036, 0.21, 2.0, 14]}, "b": {"300 K": [0.024, 0.24, 2.4, 21], "600 K": [0.023, 0.23, 2.3, 19], "900 K": [0.035, 0.2, 2.0, 17]}, "c": {"300 K": [0.017, 0.17, 1.8, 17], "600 K": [0.018, 0.18, 1.8, 18], "900 K": [0.031, 0.18, 1.7, 17]}}, "undoped_seebeck_coefficient_microvolt_per_K": {"600 K": -527, "900 K": -356}, "undoped_seebeck_coefficient_with_scattering_by_density_of_states_microvolt_per_K": {"600 K": -625, "900 K": -406}, "undoped_seebeck_coefficient_by_axis_microvolt_per_K": {"a": {"600 K": -505, "900 K": -356}, "b": {"600 K": -522, "900 K": -348}, "c": {"600 K": -557, "900 K": -364}}, "undoped_conductivity_over_relaxation_time_1e18_per_ohm_m_s": {"600 K": 0.0025, "900 K": 0.056}, "undoped_conductivity_over_relaxation_time_by_axis_1e18_per_ohm_m_s": {"a": {"600 K": 0.0027, "900 K": 0.059}, "b": {"600 K": 0.0025, "900 K": 0.055}, "c": {"600 K": 0.0024, "900 K": 0.054}}, "undoped_carriers_of_each_sign_per_cm3": {"600 K": 1.1e+16, "900 K": 2.7e+17}, "fermi_level_below_the_valence_band_top_eV": {"300 K": [-0.08, -0.02, 0.06, 0.23], "600 K": [-0.23, -0.11, 0.02, 0.21], "900 K": [-0.41, -0.24, -0.05, 0.18]}, "conductivity_mass_in_electron_masses": {"300 K": [0.98, 1.0, 1.2, 1.5], "600 K": [1.2, 1.2, 1.3, 1.6], "900 K": [1.4, 1.4, 1.5, 1.7]}, "seebeck_mass_in_electron_masses": {"300 K": [1.0, 1.1, 1.3, 1.8], "600 K": [1.4, 1.4, 1.5, 2.0], "900 K": [1.7, 1.7, 1.7, 2.0]}, "highest_power_factor_over_relaxation_time_1e10_W_per_m_K2_s": {"300 K": 6.1, "600 K": 20, "900 K": 36}, "doping_at_that_power_factor_per_cm3": {"300 K": 3e+20, "600 K": 1e+21, "900 K": 1e+21}, "seebeck_coefficient_at_that_power_factor_microvolt_per_K": {"300 K": 102, "600 K": 107, "900 K": 148}, "gap_of_these_bands_eV": 0.76}, "structure": {"cell": {"a": 12.689, "b": 7.304, "c": 6.915}, "sites": [["Mg", "4a", 0, 0.1529, 0], ["Hg", "8b", 0.1619, 0.3232, 0.4789], ["Se", "8b", 0.1591, 0.3288, 0.8652], ["S", "4a", 0, 0.1498, 0.3524]], "relaxed_in": "r²SCAN+rVV10", "starting_structure": "a calculated one from the Alexandria database"}, "ground_state": {"method": "r²SCAN+rVV10", "program": "dft", "energy_above_hull_meV_per_atom": 85, "magnetic_order": "none"}, "notes_on_the_results": {"notes": ["The undoped crystal's own electrons and holes change the coefficient by 10 μV/K or more up to 10¹⁸ per cm³ at 900 K, and the second set's often at heavier doping and lower temperature too. Those values hang on the gap, and on giving electrons and holes the same relaxation time. r²SCAN usually makes a gap too narrow. HSE06 gives these bands a gap of 1.21 eV.", "The bands have a gap of 0.76 eV, against a gap of 0.81 eV without spin–orbit coupling.", "Within 0.3 eV of their top, the valence bands have maxima at Γ (one valley), at Γ (one valley, 0.06 eV lower) and at Γ (one valley, 0.27 eV lower).", "The undoped values hang on the gap, and the coefficient above all on the assumption that electrons and holes have the same relaxation time. At 600 K they hold only for a perfect crystal, since a real one's defects can outnumber so few carriers. At 300 K the gap is too wide for the sums to give them.", "The highest power factor is sought among the dopings of 10¹⁷ to 10²¹ per cm³ that give the coefficient the carriers' own sign, and leave the Fermi level within 0.5 eV of the gap. At 600 and 900 K it is still rising at one of those limits."]}, "run_times": {"this_property": ["r²SCAN single point, 2 runs (12 atoms): 12 s (36 k-points) and 21 s (120 k-points) on 4 vCPUs.", "r²SCAN single point with band energies, 2 runs (12 atoms, 72 k-points): 14 s (bands at 4 k-points) and 34 s (bands at 84 k-points) on 4 vCPUs (AMD EPYC).", "r²SCAN+SOC single point with band energies, 4 runs (12 atoms, 72 k-points): from 28 s (bands at 25 k-points) to 51 s (bands at 62 k-points) on 16 vCPUs (AMD EPYC), summing to 2.4 min.", "BoltzTraP2, band interpolation and Boltzmann transport (12 atoms, 14 bands, 122 irreducible k-points): 10 s on 4 vCPUs (AMD EPYC).", "BoltzTraP2, band interpolation and search for valleys (12 atoms, 14 bands, 122 irreducible k-points): 7 s on 4 vCPUs (AMD EPYC).", "Together these used 44 vCPU-minutes."]}}